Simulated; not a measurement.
{"formula": "AcGeF7", "space_group": "P2_1/m", "property": "refractive index and optical absorption", "method": {"name": "r²SCAN by independent particles, moved to HSE06's gap, without excitons, local fields, phonons or spin–orbit coupling", "program": "dft", "known_error": "In our tests on 54 crystals with direct gaps over 1.2 eV, it missed the refractive index measured below the gap by 3% on average, while Abbe numbers were about a quarter too high, and absorption near the edge was often only half the measured."}, "notes": ["The onsets rest on HSE06's gap, which is too narrow in such halides, and leave out excitons, which lower a real edge and so take back part of that error. In our tests on five, that gap lay from 1.5 eV under the measured edge of absorption to 0.3 above it.", "The remaining notes are on the crystal's structure and ground state.", "The gap of a halide in r²SCAN is typically 25 to 35% too narrow, by our tests."], "structure": {"cell": {"a": 6.552, "b": 5.141, "c": 8.306, "beta": 101.94}, "sites": [["Ac", "2e", 0.1679, 0.25, 0.1834], ["Ge", "2e", 0.3026, 0.25, 0.7155], ["F", "2e", 0.2628, 0.25, 0.495], ["F", "2e", 0.3421, 0.25, 0.9379], ["F", "2e", 0.8911, 0.25, 0.9313], ["F", "4f", 0.1054, 0.0058, 0.7062], ["F", "4f", 0.4983, 0.5082, 0.2734]], "relaxed_in": "r²SCAN", "starting_structure": "a guess, made by putting other elements into another crystal's structure, and relaxing or resizing it with learned potentials"}, "values": {"refractive_index_at_long_wavelengths": 1.46, "electronic_permittivity": 2.13, "refractive_index_at_589_nm": 1.47, "refractive_index_at_589_nm_by_polarisation": {"along b": 1.46, "at 25° from c": 1.47, "at 37° from a": 1.47}, "birefringence_at_long_wavelengths": 0.013, "birefringence_at_589_nm": 0.013, "abbe_number": 100, "onset_of_direct_absorption_at_1_per_μm_eV": 9.07, "onset_above_band_gap_eV": 0.26, "onset_of_direct_absorption_at_10_per_μm_eV": 9.75, "direct_absorption_at_589_nm_per_μm": 0, "efficiency_of_an_ideal_solar_cell_0.5_μm_thick_by_direct_absorption_percent": 0.0}, "ground_state": {"method": "r²SCAN", "program": "dft", "energy_above_hull_meV_per_atom": 0, "magnetic_order": "none"}, "notes_on_the_results": {"notes": ["Every transition is moved up by 1.45 eV, which makes the least direct gap 8.85 eV, as in HSE06. The band gap in HSE06 is 8.81 eV, and without phonons nothing is absorbed between the two.", "The transition across r²SCAN's least direct gap, at Γ, is weak: its Kane energy 2|p|²/m is 0.01 eV, as a mean over polarisations. That is summed over the 2 transitions within about 0.03 eV of the lowest. The first transition at that point whose mean Kane energy is 1 eV or more lies 0.22 eV higher.", "Some polarisation reaches 1 per μm at 9.00 eV, and at 9.18 eV all of them do, a spread of 0.18 eV. The first polarisation lies at 5° from a and the last nearly perpendicular to the ab plane, 87° apart.", "Up to 16 eV, the mean ε₂, smoothed by 0.1 eV, has peaks of 1.3 at 10.7 eV and 3.8 at 13.5 eV.", "The remaining notes are on the crystal's structure and ground state.", "The crystal's relaxation began in space group P2_1 with 18 atoms in the primitive cell, and ended within 0.03 Å of the higher symmetry of space group P2_1/m."]}, "run_times": {"this_property": ["HSE06 single point with band energies (18 atoms, 18 k-points, bands at 6 k-points): 14 s on 16 vCPUs (AMD EPYC).", "r²SCAN single point with independent-particle optics, 2 runs (18 atoms, 60 k-points): 50 s (1 k-point for the optics, 67 empty bands) and 40 min (90 empty bands, k·p interpolation between the k-points) on 4 vCPUs (Intel Xeon).", "Together these used 2.8 vCPU-hours."]}}